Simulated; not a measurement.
{"formula": "Nb6MnRu", "space_group": "I4/mmm", "property": "electric field gradients and quadrupole couplings", "method": {"name": "r²SCAN", "program": "dft", "known_error": "In our tests on 74 crystals, none a known magnet or with a U, 83 quadrupole couplings lay typically 10% from the measured ones, but small ones can be far off, and in four salts with nearly degenerate d orbitals Fe's Mössbauer splittings were mostly 1.6 to 3 times too large."}, "notes": ["The gradients are for atoms at rest. Vzz is the tensor's principal value of largest size. A coupling is the size of eQVzz/h, for the isotope's tabulated quadrupole moment Q (Stone, IAEA, INDC(NDS)-0833, 2021). A site's number counts its element's sites in the structure's order.", "The gradients are those of the magnetic state, whose order, uneven filling of the orbitals or slight distortion can give a site a gradient or an asymmetry that the structure's symmetry forbids. Where it makes a site's atoms differ, the largest is given. An NQR line leaves out the hyperfine field of that order, which would split it.", "The remaining notes are on the crystal's structure and ground state.", "r²SCAN can give a metal moments that are too large, or that the real one lacks, and can choose the wrong order."], "caution": "Some of these results are doubtful; see the notes after them.", "values": {"sites": {"Nb1": {"Vzz_1e21_V_per_m2": 5.67, "asymmetry": 0.0, "Vzz_axis": "along c", "isotope": "93Nb", "quadrupole_coupling_size_MHz": 43.9, "highest_NQR_line_MHz": 7.32}, "Nb2": {"Vzz_1e21_V_per_m2": -0.93, "asymmetry": 0.31, "Vzz_axis": "at right angles to c", "isotope": "93Nb", "quadrupole_coupling_size_MHz": 7.23, "highest_NQR_line_MHz": 1.2}, "Mn": {"Vzz_1e21_V_per_m2": -3.35, "asymmetry": 0.0, "isotope": "55Mn", "quadrupole_coupling_size_MHz": 26.7, "highest_NQR_line_MHz": 8.01}, "Ru": {"Vzz_1e21_V_per_m2": -6.77, "asymmetry": 0.0, "isotope": "101Ru", "quadrupole_coupling_size_MHz": 75.3, "highest_NQR_line_MHz": 22.6}}}, "structure": {"cell": {"a": 4.571, "c": 12.876}, "sites": [["Nb", "4e", 0, 0, 0.2468], ["Nb", "8g", 0, 0.5, 0.1219], ["Mn", "2a", 0, 0, 0], ["Ru", "2b", 0, 0, 0.5]], "relaxed_in": "r²SCAN", "starting_structure": "a calculated one from the Alexandria database"}, "ground_state": {"method": "r²SCAN", "program": "dft", "energy_above_hull_meV_per_atom": 55, "magnetic_order": "antiferromagnetic"}, "notes_on_the_results": {"notes": ["By Löwdin's projections, Nb1's d orbitals hold 4.40 electrons, and dxy + dx²−y² − (dxz + dyz)/2 − dz² is +0.02, with z along the axis of Vzz; Nb2's d orbitals hold 4.31 electrons, and dxy + dx²−y² − (dxz + dyz)/2 − dz² is +0.09, with z along the axis of Vzz. These counts move charge from anions to cations, so they compare only between sites with like neighbours, and to about 0.03 electron. A positive imbalance makes Vzz more positive, but uneven p orbitals, which aren't counted, often outweigh it.", "At Mn and Ru, a coarser mesh of k-points may change the gradient by up to a quarter, or by 0.04 × 10²¹ V/m² where it is small."]}, "run_times": {"this_property": ["r²SCAN single point with electric field gradients, 2 runs (16 atoms, spin-polarised): 29 s (324 k-points) and 41 s (726 k-points) on 16 vCPUs (AMD EPYC).", "r²SCAN single point (16 atoms, 324 k-points, spin-polarised): 38 s on 16 vCPUs (AMD EPYC).", "Together these used 29 vCPU-minutes."]}}